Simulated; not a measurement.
{"formula": "Ra3Sc2AmO9", "space_group": "P-3m1", "property": "Bader charges", "method": {"name": "r²SCAN, with Bader's analysis of the density", "program": "our DFT code", "known_error": "In our tests on over 100 crystals, our DFT code's and VASP's mean charges of an element differed by 0.01 e in the median, and by about 0.3 e at most, in perchlorates, where our DFT code's match a calculation with all the electrons."}, "notes": ["Sites are numbered by element in the order of the structure's list, and are given only where an element's atoms differ by 0.05 e or more.", "A Bader charge is not an oxidation state: in a salt it's usually smaller, and in an alloy it also counts how the atoms share the space.", "Our own script averages the atoms' charges, and gives any maximum of the density on a bond between two like atoms of a non-metal or metalloid to those atoms.", "The values leave out spin–orbit coupling.", "The remaining notes are on the crystal's structure and ground state.", "Nearly all the compounds of Am and Ra from which the hull is built are copies of like elements' compounds, so a missing competing phase is likelier than usual.", "A partly filled 5f shell has several states in r²SCAN, and a calculation can end in one that is up to 0.1 eV per atom above the lowest, with another gap and another ranking of the magnetic orders. In our tests against measurement, r²SCAN bound trivalent americium too weakly, by about 0.8 eV for each Am atom, and tetravalent by 0.4. So it can make americium divalent where it really isn't.", "r²SCAN puts the filled 5f levels of americium too high and the empty ones too low, so the real gap may be much wider than r²SCAN's, as it was by 1.5 to 2 eV in our tests of three dioxides.", "The ground state's two gaps alone don't show whether spin–orbit coupling has inverted the bands.", "r²SCAN can choose the wrong magnetic order, or give one to a crystal that really has none."], "caution": "The crystal's structure or ground state is in some doubt; see the notes after the results.", "structure": {"cell": {"a": 5.993, "c": 7.382}, "sites": [["Ra", "1a", 0, 0, 0], ["Ra", "2d", "1/3", "2/3", 0.325], ["Sc", "2d", "1/3", "2/3", 0.8516], ["Am", "1b", 0, 0, 0.5], ["O", "3e", 0.5, 0, 0], ["O", "6i", 0.1634, 0.8366, 0.662]], "relaxed_in": "r²SCAN", "starting_structure": "a guess, made by putting other elements into another crystal's structure, with its cell estimated from like compounds, by learned potentials and a fit to DFT's volumes"}, "values": {"mean_charges_e": {"Ra": 1.61, "Sc": 2.07, "Am": 2.47, "O": -1.27}, "charges_of_unlike_sites_e": {"O1": -1.4, "O2": -1.21}, "mean_basin_volumes_Å3": {"Ra": 25.1, "Sc": 8.6, "Am": 13.2, "O": 13.8}}, "ground_state": {"method": "r²SCAN", "program": "our DFT code", "energy_above_hull_meV_per_atom": 0, "magnetic_order": "ferromagnetic", "kind_of_order_is_decided_in_this_method": false}, "notes_on_the_results": {"notes": ["The remaining notes are on the crystal's structure and ground state.", "The ground state's moments on americium are the spins alone, without the orbital moments that spin–orbit coupling brings. The real moments on americium, and their order, may be quite different, or they may vanish.", "The magnetic order is undecided, since an order that lay near or below parallel spins in rougher runs has no final run on this structure.", "A distortion to a lower symmetry shifts atoms by up to 0.03 Å, which is averaged out in the structure that is given."]}, "run_times": {"this_property": ["Our DFT code, r²SCAN single point with Bader charges (30 atoms, 144 k-points, spin-polarised): 3.3 min on 16 vCPUs (Intel Xeon)."]}}